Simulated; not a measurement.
{"formula": "NdFe3(BO3)4", "space_group": "R32", "property": "band gap", "method": {"name": "HSE06, without phonons or spin–orbit coupling", "program": "our DFT code", "known_error": "In our tests on 44 magnetic insulators of 3d metals, HSE06 missed the measured gap, mostly an edge of absorption, by 0.7 eV on average, and was usually too wide."}, "notes": ["Whether the gap is direct is judged in the zone of the magnetic cell, which is twice as large as the crystal's primitive cell and folds its bands.", "Real 4f levels can lie within the gap, and absorb light below it.", "Excitations within a partly filled d shell can absorb light far below this gap.", "The remaining notes are on the crystal's structure and ground state.", "Nd is calculated as trivalent, with its 4f electrons held in the core, so their moment and levels are left out. Its PAW file is pslibrary's, regenerated with an added f projector that was set by agreement with VASP.", "r²SCAN+U can choose the wrong magnetic order, or give one to a crystal that really has none."], "values": {"band_gap_eV": 3.73, "gap_type": "indirect, but nearly direct", "least_direct_gap_eV": 3.74, "sizes_of_the_largest_moments_within_atomic_spheres_μB": {"Fe": 4.07}}, "measured": ["Measured: ordered moment 4.89 μB (for Fe, at 1.6 K, by neutron diffraction, on a powder).", "Measured: ordered moment 4.89 μB (huntite type, trigonal, for Fe, 1.6 K, powder neutron diffraction)."], "structure": {"cell": {"a": 9.614, "c": 7.643}, "sites": [["Nd", "3a", 0, 0, 0], ["Fe", "9d", 0.5497, 0, 0], ["B", "3b", 0, 0, 0.5], ["B", "9e", 0.4472, 0, 0.5], ["O", "9e", 0.5906, 0, 0.5], ["O", "9e", 0.8564, 0, 0.5], ["O", "18f", 0.0249, 0.214, 0.1854]], "relaxed_in": "r²SCAN+U (U = 2.5 eV on Fe)", "starting_structure": "a measured one from the Crystallography Open Database"}, "ground_state": {"method": "r²SCAN+U", "program": "our DFT code", "energy_above_hull_meV_per_atom": 15, "band_gap_eV": 2.65, "magnetic_order_without_4f_moments": "antiferromagnetic"}, "run_times": {"this_property": ["Our DFT code, HSE06 single point with band energies (40 atoms, 3×3×3 k-mesh, bands at 3 k-points, spin-polarised): 9.3 min on 16 vCPUs (AMD EPYC)."]}}